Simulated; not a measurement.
{"formula": "Pd4CuAl3", "space_group": "P4/mmm", "property": "orbital make-up of the electronic states", "method": {"name": "r²SCAN, with Löwdin's projections of the states", "program": "our DFT code", "known_error": "In our tests on 61 crystals, our DFT code and VASP agreed within 0.05 eV on a centre and 1 point on a share nine times in ten, but another choice of orbitals often changes a share by 10 to 60% of itself, and typically moves a centre by 0.1 eV, or by 0.3 for an early metal's d and 0.7 for a metal's p."}, "notes": ["Our DFT code projects the states on free atoms' orbitals, made orthogonal by Löwdin's method, and our own script averages over energy, so counts and shares are approximate.", "A shell's centre is the mean energy of the middle 80% of its filled states, over all its element's atoms, and its marks are the means around their 10% and 90% points. Its count includes its share of the bonds, so a formally empty shell has one too.", "Energies are from the Fermi level, and states are counted down to −12 eV, or −17 for Al 3p. A shell may have gaps between its marks, so its centre is a mean and needn't be a level. Weight in a distant band can pull a mark far out, and the centre too.", "Densities of states are of both spins, and are converged to about 5%, except beside narrow peaks and in dips. Those at the Fermi level are averaged over about 0.1 eV, so beside a steep edge they take in its tail.", "The rest of the states lies in shells that aren't named, such as most elements' outer s, or in no orbital, as between the atoms. Most metals' empty p shells aren't projected on, so their neighbours' counts and shares take in part of that weight."], "structure": {"cell": {"a": 3.039, "c": 12.047}, "sites": [["Pd", "2g", 0, 0, 0.1255], ["Pd", "2g", 0, 0, 0.3728], ["Cu", "1c", 0.5, 0.5, 0], ["Al", "1d", 0.5, 0.5, 0.5], ["Al", "2h", 0.5, 0.5, 0.2428]], "relaxed_in": "r²SCAN", "starting_structure": "a calculated one from the Alexandria database"}, "values": {"filled_shells": {"Pd 4d": {"electrons_per_atom": 9.4, "centre_eV": -3.9, "lower_mark_eV": -5.8, "upper_mark_eV": -1.9}, "Cu 3d": {"electrons_per_atom": 9.8, "centre_eV": -2.43, "lower_mark_eV": -4.2, "upper_mark_eV": -1.5}, "Al 3p": {"electrons_per_atom": 2.2, "centre_eV": -4.29, "lower_mark_eV": -7.8, "upper_mark_eV": -0.6}}, "states_at_the_fermi_level_per_eV_per_atom": 0.32, "mean_states_per_eV_per_atom_in_ranges_from_the_fermi_level": {"−1.5 to 0 eV": 0.38, "−0.3 to 0 eV": 0.33, "0 to 0.3 eV": 0.29, "0 to 1.5 eV": 0.27}, "shares_at_the_fermi_level_percent": {"Al 3p": 37, "Pd 4d": 34, "Cu 3d": 4, "the rest": 25}, "states_at_the_fermi_level_per_eV_per_atom_of_its_element": {"Pd 4d": 0.22, "Cu 3d": 0.1, "Al 3p": 0.32}}, "ground_state": {"method": "r²SCAN", "program": "our DFT code", "energy_above_hull_meV_per_atom": 31, "magnetic_order": "none"}, "notes_on_the_results": {"notes": ["Within 1.5 eV of the Fermi level the density of states, per eV and atom and averaged over about 0.1 eV, is highest (1.00) at the lower end of that range. Within 1.5 eV of the Fermi level it is lowest (0.22) at the upper end of that range."]}, "run_times": {"this_property": ["Our DFT code, r²SCAN single point with density of states (8 atoms, 432 k-points, 2,904-point k-mesh for the density of states): 13 s on 16 vCPUs (AMD EPYC)."]}}